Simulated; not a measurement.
{"property": "capture of carriers at a defect's level", "host": "β-Si₃N₄", "formula": "Si3N4", "space_group": "P6_3/m", "defect": "an interstitial Ir", "symbol": "Ir_i", "level": "(+3/+2)", "series": ["Capture at the levels of Ir_i in β-Si₃N₄", "Capture at the (+3/+2) level of Ir_i in β-Si₃N₄, alone and with a neighbouring defect", "Capture at the (+3/+2) level of interstitials in β-Si₃N₄", "Capture at the (+3/+2) level of interstitial Ir, in several hosts"], "method": "Every value is calculated by DFT, and not measured, in our plane-wave PAW DFT code. Each is under its method's name: the screened hybrid HSE06; DD-r²SCAN, which is r²SCAN with a share of 1/ε∞ = 0.248 of unscreened exact exchange; the middle-range hybrid HISS; or plain r²SCAN, whose gap is too narrow. The cell has 168 sites, on r²SCAN's lattice, with one mean-value k-point and smooth cutoffs centred on 480 eV (HSE06 and HISS) and 570 eV (DD-r²SCAN and r²SCAN). Each charge's start came from a search of many sites, shapes and spins in r²SCAN and HSE06. HSE06 relaxed those starts. To find two states that a downhill path joins, one charge's structure is then given the other charge and relaxed. Each method relaxed both states at those spins, and followed each along the line through the minima, with closed shells kept unpolarised. Lower electronic states were searched for at both minima's structures, and not at the other points. The points take a looser SCF tolerance than the default, which moved a test's energy by under 0.2 meV. Where the carrier leaves its orbital on the defect, the difference of the two curves is extended as a straight line. Levels have Kumagai and Oba's correction (Phys. Rev. B 89, 195205), and count from that method's own band edges. The ions beyond the cell are added, as a second vibration that a point charge displaces, to the relaxation energies, Huang–Rhys factors, light, barriers and cross-sections. Cross-sections follow Alkauskas, Yan and Van de Walle (Phys. Rev. B 90, 075202), on each method's anharmonic curves. All take HSE06's electron–phonon coupling with the bands within 26 meV of the edge, uncorrected for the cell's charge, and a point charge's Sommerfeld factor at HSE06's harmonic mean mass. That analysis is by our own code. There is no spin–orbit coupling, dispersion term, vibrational entropy or narrowing of the gap by vibrations.", "lab_check": {"result": "This kind missed most of the marks that were set before it was compared with measurements. Only its levels passed. The figures are HSE06's, mostly for Si, Ge and GaN, and no gate oxide or silicon nitride was checked.", "levels": "Passed in HSE06 and DD-r²SCAN, and missed in the other two. 55 of 57 were found, and missed by 0.13 eV on average (10% of the gap), and by up to 0.67. DD-r²SCAN's missed by 0.13, HISS's by 0.18 and r²SCAN's by 0.28. Differences within a host missed by 0.14 eV, which is 90% of their mean size, though those over 0.2 eV had the right sign in 93% of pairs. The only three in oxides (Ga₂O₃ and ZnO) were all about 0.4 eV too shallow (34 to 71% of their depth). HSE06's gaps of GaN and AlN are 8% too narrow, and the other hybrids' 5 to 16% too wide. Oxides' gaps may be further off.", "relaxation_energies": "Missed. 20 were too large by 0.17 eV on average (53% of the measured mean), as an offset and not a factor, and the other hybrids' were larger still. In GaN about 0.07 eV of that comes from how the measured ones are defined. Changes within a host were good to 28%, and those over 0.1 eV had the right sign in 96% of pairs. Ten phonon energies were 37% too low, largely as they leave out the ions beyond the cell.", "light": "Missed. All 16 energies were too low, by 0.45 eV on average (17%; DD-r²SCAN's missed by 12% and HISS's by 11%) and by up to 1.3 in ZnO, though changes over 0.2 eV within a host all had the right sign. Ten widths in GaN were within 11% on average, but their order was unreliable.", "cross_sections": "Missed badly. 30 of 44 got a value. The 16 that release under three times their relaxation energy were off by a median factor of 10, and by up to 10⁵. The other 14 were off by a median factor of about 6,000, and by up to 10¹⁰ or more, nearly all too low, as were all 7 at attractive centres.", "barriers": "Missed. The cross-sections' own had a value for only 11, which missed by 0.02 eV on average, or as much as their size. Of the 16 classical barriers on the curves, 8 were under 0.1 eV, and the rest were 0.12 to 2.3 eV. So a high barrier or a small cross-section here doesn't show that the real capture is slow."}, "known_error": "A random sample, of 69 levels of 25 defects, was repeated in HSE06 in a cell about twice as large, at one k-point. In gaps over 2 eV the levels moved by 0.3% of the gap on average, the relaxation energies by 1.5% of their mean and the barriers by 5% of theirs. In narrower gaps those were 1.3%, 7% and 27%, the last mostly in a few cases. Cross-sections typically moved under twofold, but at worst by over 10⁵ (in Ge). By the later, fuller set of those repeats, about one in nine distances between the minima, and one in seven Huang–Rhys factors, moved by 10% or more. Searching 26 crossings in all coordinates changed their barriers by about 20% of their mean, and lowered 5 by over 0.1 eV. In a small cell, VASP's HSE06 repeated 172 sums of the two relaxation energies to 0.3% of their mean in the wider gaps, and to 0.5% in the narrower. In one more it ended in another electronic state, and was 55% higher. A barrier that rests on an extended curve is rough. Searching 47 defects again, with three times the random moves, found a state that was over 0.1 eV lower at 5 of their 154 stable charges (3%), all in oxides.", "definitions": "Q is the mass-weighted distance along the straight line from the higher charge's minimum (x = 0) to the lower's (x = 1). A charge's relaxation energy is its energy at the other's structure above its own minimum. Its phonon energy is from the cell's curvature along Q about that minimum, and its Huang–Rhys factor counts the phonons in its relaxation. A barrier on the curves is the least classical energy at which the two states meet, with the carrier at its band's edge. Tunnelling or a crossing off the line can make a real activation energy far lower, and a repulsive centre's field adds to it. Marcus's is (released − λ)²/4λ, for the mean relaxation energy λ, where the two are within twofold. A capture is inverted if it releases more than the final charge's relaxation energy. Light's energies are vertical ones, between the level and that band's edge. They're given where they lie in the gap and both charges keep the carrier on the defect, and don't show that it glows. A width is at half height, for a Gaussian. It takes one vibration along the line for all those in the cell, and so is narrower than they would give wherever soft and stiff ones both take part. A cross-section is for direct capture by many phonons alone, into one final structure, and is the coefficient over √(3kT/m), with the density-of-states mass. It leaves out capture through excited or hydrogen-like states, other vibrations, Auger capture and light, so a real one can be far larger. The carrier is taken to be in its band, though many oxides trap holes by themselves. A host's atom between the sites, with an empty site beside it, has sometimes just swung aside by about 1 Å, with its bonds whole. A small v is a vacancy.", "notes_with_values_in_HSE06_unless_they_name_another_method": ["Some of these results are doubtful; see the notes after them."], "band_gap_eV": {"HSE06": 5.77, "DD-r²SCAN": 6.95, "HISS": 6.62, "r²SCAN": 4.99}, "level_above_valence_band_eV": {"HSE06": 0.56, "DD-r²SCAN": 0.88, "HISS": 0.87, "r²SCAN": 0.0}, "distance_between_the_minima_u½Å": {"HSE06": 1.86, "DD-r²SCAN": 1.84, "HISS": 1.86, "r²SCAN": 1.8}, "longest_move_of_an_atom_Å": {"HSE06": 0.29, "DD-r²SCAN": 0.28, "HISS": 0.29, "r²SCAN": 0.28}, "part_of_each_relaxation_energy_from_ions_beyond_the_cell_eV": 0.21, "states": [{"charge": 3, "net_spin_μB": 0, "structure_in_HSE06": "One Ir lies between the sites, with 6 N at 2.25 Å and 6 Si at 2.84 Å. Only an atom's twelve nearest neighbours are counted, and others may be as near as the last.", "relaxation_energy_eV": {"HSE06": 1.17, "DD-r²SCAN": 1.19, "HISS": 1.26, "r²SCAN": 1.04}, "phonon_energy_meV": {"HSE06": 55, "DD-r²SCAN": 55, "HISS": 57, "r²SCAN": 53}, "Huang_Rhys_factor": {"HSE06": 19.0, "DD-r²SCAN": 19.0, "HISS": 20.0, "r²SCAN": 17.0}}, {"charge": 2, "net_spin_μB": 1, "structure_in_HSE06": "One Ir lies between the sites, with 6 N at 2.26 to 2.53 Å and 6 Si at 2.80 to 2.85 Å. Only an atom's twelve nearest neighbours are counted, and others may be as near as the last.", "relaxation_energy_eV": {"HSE06": 1.14, "DD-r²SCAN": 1.19, "HISS": 1.24, "r²SCAN": 1.05}, "phonon_energy_meV": {"HSE06": 46, "DD-r²SCAN": 48, "HISS": 48, "r²SCAN": 46}, "Huang_Rhys_factor": {"HSE06": 22.0, "DD-r²SCAN": 22.0, "HISS": 23.0, "r²SCAN": 20.0}}], "electron_capture": {"reaction": "Ir_i(+3) + e⁻ → Ir_i(+2)", "centre": "attractive", "energy_released_eV": {"HSE06": 5.2, "DD-r²SCAN": 6.07, "HISS": 5.76, "r²SCAN": 4.98}, "barrier_rests_on_an_extended_curve_in": "HSE06, DD-r²SCAN, HISS and r²SCAN", "barrier_on_the_curves_eV": {"HSE06": "over 2.5", "DD-r²SCAN": "over 2.5", "HISS": "over 2.5", "r²SCAN": "over 2.5"}, "Marcus's_barrier_eV": {"HSE06": "over 2.5", "DD-r²SCAN": "over 2.5", "HISS": "over 2.5", "r²SCAN": "over 2.5"}, "emitted_light_eV": {"HSE06": 4.06, "DD-r²SCAN": 4.88, "HISS": 4.52, "r²SCAN": 3.93}, "doubts_on_the_cross_section": "In HSE06 the capture releases over three times its relaxation energy, where one vibration gives far too little, and other routes usually take over. The coupling along the line is very weak, as it is where symmetry forbids it, so other vibrations, or a band just past the edge, may carry the capture. An attractive centre often captures much faster through its hydrogen-like states.", "direct_multiphonon_cross_section_at_300_K_cm²": {"HSE06": "under 1e-24", "DD-r²SCAN": "under 1e-24", "HISS": "under 1e-24", "r²SCAN": "under 1e-24"}, "in_HSE06": {"coupling_eV_per_u½Å": 0.0005, "coupling_taken_at": "Ir_i(+2)", "Sommerfeld_factor_at_300_K": 43.0}}, "hole_capture": {"reaction": "Ir_i(+2) + h⁺ → Ir_i(+3)", "centre": "repulsive", "energy_released_eV": {"HSE06": 0.56, "DD-r²SCAN": 0.88, "HISS": 0.87, "r²SCAN": 0.0}, "barrier_on_the_curves_eV": {"HSE06": 0.08, "DD-r²SCAN": 0.02, "HISS": 0.03, "r²SCAN": 0.27}, "Marcus's_barrier_eV": {"HSE06": 0.08, "DD-r²SCAN": 0.02, "HISS": 0.03, "r²SCAN": 0.26}, "absorbed_light_that_frees_the_carrier_eV": {"HSE06": 1.71, "DD-r²SCAN": 2.07, "HISS": 2.11, "r²SCAN": 1.06}, "doubts_on_the_cross_section": "In DD-r²SCAN and HISS the curves cross close to the minimum at which the coupling was taken, where a coupling that is linear in the move vanishes, so the cross-section may be off tenfold or more, mostly by being too small. A point charge overstates the repulsion of so heavy or weakly screened a carrier.", "direct_multiphonon_cross_section_at_300_K_cm²": {"HSE06": 6.8e-24, "DD-r²SCAN": 1.1e-23, "HISS": 1.1e-23, "r²SCAN": "under 1e-24"}, "its_range_among_the_hybrids_in_decades": 0.2, "in_HSE06": {"coupling_eV_per_u½Å": 0.027, "coupling_taken_at": "Ir_i(+2)", "Sommerfeld_factor_at_300_K": 2.1e-07, "coefficient_at_300_K_cm³_per_s": 7.9e-17, "cross_section_cm²": {"150 K": "under 1e-24", "450 K": 9.7e-23}, "its_activation_energy_near_300_K_eV": 0.18}}, "agreement_between_methods": {"the_level_lies": {"in the gap's lower half": "HSE06, DD-r²SCAN, HISS and r²SCAN"}, "the_lower_barrier_on_the_curves_is": {"the hole's": "HSE06, DD-r²SCAN, HISS and r²SCAN"}, "the_electron's_capture_is": {"inverted": "HSE06, DD-r²SCAN, HISS and r²SCAN"}, "the_hole's_capture_is": {"not inverted": "HSE06, DD-r²SCAN, HISS and r²SCAN"}, "range_of_λ_among_the_hybrids_as_percent_of_its_mean": 8}, "atoms_in_HSE06": {"orbital_that_takes_the_carrier": "By Löwdin's projections at x = 0.5 and one k-point, which can make like atoms differ, it has 57% on Ir1 (mostly d), 13% on N1 (mostly p) and 13% on N2 (mostly p), and 1% on the half of the atoms that is furthest from the defect.", "bonds_and_near_distances_that_change_most_Å_from_+3_to_+2": ["N2–Ir1 2.249 → 2.532", "N1–Ir1 2.249 → 2.532", "Si3–N1 1.821 → 1.757", "Si4–N2 1.821 → 1.757", "Si2–N1 1.800 → 1.757", "Si1–N2 1.800 → 1.757"], "columns": "atom | place at x = 0, in Å from the defect's middle | move to x = 1, in Å | moments at x = 0 and 1, in μB | Bader charges likewise", "nearest_atoms": ["Ir1 | 0.00 0.00 0.00 | 0.00 0.00 0.00 | 0.00 0.72 | 1.01 0.72", "N1 | 0.89 -1.94 -0.72 | 0.14 -0.25 -0.04 | 0.00 0.10 | -2.17 -2.31", "N2 | -0.89 1.94 0.72 | -0.14 0.25 0.04 | 0.00 0.10 | -2.17 -2.31", "N3 | 1.24 1.74 -0.72 | -0.02 0.03 0.01 | 0.00 0.00 | -2.17 -2.22", "N4 | 2.12 -0.20 0.72 | 0.01 -0.02 -0.01 | 0.00 0.00 | -2.17 -2.22", "N5 | -1.24 -1.74 0.72 | 0.02 -0.03 -0.01 | 0.00 0.00 | -2.17 -2.22", "N6 | -2.12 0.20 -0.72 | -0.01 0.02 0.01 | 0.00 0.00 | -2.17 -2.22", "Si1 | -0.25 2.72 -0.78 | -0.02 0.02 0.03 | 0.00 0.01 | 3.17 3.18", "Si2 | 0.25 -2.72 0.78 | 0.02 -0.02 -0.03 | 0.00 0.01 | 3.17 3.18", "Si3 | 0.18 -2.66 -2.23 | 0.03 -0.05 0.01 | 0.00 0.01 | 3.18 3.19", "Si4 | -0.18 2.66 2.23 | -0.03 0.05 -0.01 | 0.00 0.01 | 3.18 3.19"]}, "curves_in_HSE06": {"columns": "x | Q in u½Å | the cell's energy in eV above its own minimum, of Ir_i(+3) | of Ir_i(+2). Brackets mark a point that the curve leaves out, as one charge's electrons are changing their state there or before it, and a dash one that wasn't obtained.", "points": ["-1.22 | -2.26 | 2.641 | –", "-0.94 | -1.75 | 1.435 | –", "-0.65 | -1.21 | 0.632 | –", "-0.35 | -0.66 | 0.171 | (1.276)", "0.00 | 0.00 | 0.000 | (0.937)", "0.25 | 0.47 | 0.073 | 0.520", "0.50 | 0.93 | 0.272 | 0.227", "0.75 | 1.40 | 0.576 | 0.056", "1.00 | 1.86 | 0.963 | 0.000", "1.39 | 2.60 | 1.699 | 0.133", "1.84 | 3.43 | (2.615) | 0.590", "2.31 | 4.30 | (3.558) | 1.392", "2.81 | 5.23 | – | 2.599"]}, "repeats": {"HSE06_in_84_sites_at_one_k_point": {"level_above_valence_band_eV": 0.68, "distance_u½Å": 1.85, "relaxation_energies_eV": [1.18, 1.15], "barriers_eV": {"electron": "over 2.5", "hole": 0.06}}, "HSE06_in_336_sites_at_one_k_point": {"level_above_valence_band_eV": 0.59, "distance_u½Å": 2.19, "relaxation_energies_eV": [1.17, 1.16], "barriers_eV": {"electron": "over 2.5", "hole": 0.08}, "cross_sections_at_300_K_cm²": {"electron": "under 1e-24", "hole": 3.6e-24}}}, "host_crystal": {"primitive_cell_Å": ["0.0000 0.0000 -2.9061", "3.8027 -6.5865 0.0000", "-7.6055 0.0000 0.0000"], "supercell_matrix": [[0, 2, 1], [0, 1, -1], [-4, -1, 0]], "nearest_image_Å": 13.2, "means_over_directions_in_r²SCAN": {"optical_permittivity": 4.02, "static_permittivity": 7.75, "mean_longitudinal_optical_phonon_meV": 130}, "masses_of_one_band_and_valley_in_HSE06": {"electron": {"density_of_states": 0.71, "harmonic_mean": 0.47}, "hole": {"density_of_states": 1.0, "harmonic_mean": 0.96}}}, "notes_on_the_results": {"notes_with_values_in_HSE06_unless_they_name_another_method": ["In HSE06, DD-r²SCAN, HISS and r²SCAN the carrier changes its orbital on the defect between the minima. The curves keep to one orbital, so barriers beyond that change are less sure."]}, "run_times": ["HSE06 relaxation and search for lower electronic states in our DFT code, 3 runs (169 atoms): 16 to 31 s each on one H200.", "HSE06 in our DFT code: both charges' relaxations, the points of both curves, and the searches for lower electronic states, 3 runs (85 to 337 atoms): 99 to 412 s each on one H200.", "HSE06 relaxation of the perfect supercell, and band edges in the primitive cell, in our DFT code, 3 runs (84 to 336 atoms): 14 to 27 s each on one H200.", "HSE06 electron–phonon couplings with the band edges in our DFT code, 2 runs (169 to 337 atoms): 65 to 329 s each on one H200.", "DD-r²SCAN in our DFT code: both charges' relaxations, the points of both curves, and the searches for lower electronic states (169 atoms): 287 s on one H100.", "DD-r²SCAN relaxation of the perfect supercell, and band edges in the primitive cell, in our DFT code (168 atoms): 15 s on one H200.", "HISS in our DFT code: both charges' relaxations, the points of both curves, and the searches for lower electronic states (169 atoms): 265 s on one H200.", "HISS relaxation of the perfect supercell, and band edges in the primitive cell, in our DFT code (168 atoms): 37 s on one H200.", "r²SCAN in our DFT code: both charges' relaxations, the points of both curves, and the searches for lower electronic states (169 atoms): 657 s on 32 vCPUs (AMD EPYC).", "r²SCAN relaxation of the perfect supercell, and band edges in the primitive cell, in our DFT code (168 atoms): 10 s on 32 vCPUs (AMD EPYC).", "two points in the RPA on HSE06's orbitals in our DFT code, in the small cell, 2 runs (85 atoms): 111 to 183 s each on one H200."]}